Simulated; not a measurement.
{"property": "adsorption energy beyond DFT", "adsorbate": "EtSH", "adsorbate_name": "ethanethiol", "adsorbate_formula": "C2H6S", "surface": "bare Cu(111)", "series": ["Adsorption of H2S and the thiols, RSH, on bare Cu(111), changing the group R", "Adsorption of ethyl compounds, EtX, on bare Cu(111), changing the head group X", "Adsorption of EtSH on the close-packed faces of bare metals, changing the metal", "Adsorption of EtSH on bare Cu, changing the face", "Adsorption of EtSH on the metals, nitrides and oxides that meet in selective deposition, changing the surface"], "definition": "The energy of the slab with one adsorbate, less those of the relaxed clean slab and the free adsorbate, so that a negative one means binding. It has no zero-point, thermal or spin–orbit term.", "slab": "The slab was cut from the bulk crystal, with 4 atomic layers. The lowest 2 are held at the bulk's places. Its cell has 64 Cu, and one adsorbate on one side, which is 1.14 per nm².", "structures": "A value beyond DFT is from single points on r²SCAN+rVV10's lattice and structures, and not at its own minimum. The structure with the adsorbate is the lowest found in which it stays whole, from poses that learned potentials proposed. Its S is bonded to 1 Cu of the surface.", "methods": {"RPA": "Exact exchange and the RPA's correlation on PBEsol's orbitals, with PAW, cutoffs of 570 eV for the orbitals and 200 eV for the response, and the DFT code's own corrections for that cutoff and for the mesh. It takes the whole slab, without spin, in a cell 24 Å high, with a shifted 2×2 mesh, and the free adsorbate in a box. The slab has Fermi–Dirac smearing of 0.1 eV.", "the functionals": "Plane-wave PAW DFT, with a dipole correction and Gaussian smearing of 0.2 eV, extrapolated to none. r²SCAN+rVV10 relaxed the slabs at a cutoff of 570 eV with a shifted 2×2 mesh, and their energies are single points with a shifted 4×4 mesh. rev-vdW-DF2 and vdW-DF2 each relaxed the lowest structure and its references again, with no search of its own (so a looser form may be lower in it) and with the slab scaled to its own lattice, at 510 eV (570 for vdW-DF2). The free adsorbate is in a box, at Γ with 0.01 eV of smearing, relaxed from a conformer that the learned potential OrbMol chose. The DFT code's cutoffs are the middle of a smooth edge, and its single points have its search for lower electronic states. The slab's runs have no spin."}, "known_errors": {"beyond DFT": "Against 16 measured energies of NH₃ and small organic molecules on Cu, Ag, Au and Pt, RPA erred by 0.12 eV (18%) on average, and missed our marks for changes between like cases; r²SCAN+rVV10 erred by 0.22 eV (31%) in the same cases. In tests of convergence alone, a finer mesh or a higher response cutoff moved the RPA by 0.01 eV (1%) on average.", "the functionals": "Against 16 measured energies of NH₃ and small organic molecules on Cu, Ag, Au and Pt, r²SCAN+rVV10 failed our check. It missed them by 0.22 eV on average (31% of their mean), always binding too strongly, and changes between like cases by 0.22 eV (42%). The other methods' errors in the energies were 11% in rev-vdW-DF2, 34% in vdW-DF2 and 55% in RPBE (4 cases). Against the RPA on its own structures, on Cu, Ru, Mo and TiN, r²SCAN+rVV10 bound molecules more strongly by 0.42 eV on average (44%, in 38 cases), and atoms and radicals by 0.45 eV (12%, in 17). rev-vdW-DF2 did so by 21% and 13%. In 70 random cases, two searches that were at least as thorough as this one differed by over 0.05 eV in five (by up to 1.2 eV, or about 50%), and in a sixth only one of them found a minimum with the molecule whole. So a lower structure is missed in a few per cent or more. In 25 cases, 1.3 to 2 times the area moved the energy by 0.02 eV on average (1%), and 0.19 at most. On ten metallic faces two more held layers moved CO's and O's energies by 0.06 eV on average (2%), and by 0.13 at most."}, "adsorption_energy_eV": {"RPA": -0.57, "r²SCAN+rVV10": -0.93, "rev-vdW-DF2": -0.76, "vdW-DF2": -0.49}, "agreement": "All the methods agree on the sign.", "structure": {"about": "In Å, from the slab's nearest atom, with z along the outward normal.", "cell_ang": [[10.07, 0.0, 0.0], [-5.035, 8.721, 0.0], [0.0, 0.0, 27.0]], "adsorbate": ["C 2.26 0.55 3.30", "C 0.89 1.15 3.12", "S -0.22 -0.07 2.31", "H 2.93 1.28 3.75", "H 2.23 -0.34 3.93", "H 2.70 0.27 2.33", "H 0.43 1.40 4.07", "H 0.92 2.05 2.48", "H -1.37 0.63 2.45"], "nearest_atoms_of_the_slab": ["Cu 0.00 0.00 0.00", "Cu 2.53 -0.01 -0.15", "Cu 1.27 2.20 -0.16", "Cu -2.55 -0.01 -0.16", "Cu -1.27 2.20 -0.16", "Cu 3.78 2.18 -0.14", "Cu 5.03 0.00 -0.13", "Cu -1.28 -2.20 -0.15", "Cu 1.27 -2.20 -0.15", "Cu 0.00 4.36 -0.13", "Cu 3.78 -2.19 -0.14", "Cu 2.52 4.36 -0.13", "Cu -3.78 2.18 -0.14"]}, "run_times": ["the RPA on PBEsol's orbitals, in the DFT code (73 atoms): 136 s on one H200.", "the RPA on PBEsol's orbitals, in the DFT code (64 atoms): 138 s on one H100.", "the RPA on PBEsol's orbitals, for the free adsorbate, in the DFT code (9 atoms): 20 s on one H200."]}